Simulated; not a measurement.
{"formula": "NbRhIn", "space_group": "Immm", "property": "optical response and colour of a metal", "method": {"name": "r²SCAN", "program": "dft", "known_error": "In our tests on 21 metals, its reflectance near 633 nm missed the measured one by 4 percentage points in the median, but by 19 to 28 in copper, TiN and AuAl₂, and in an earlier test by 38 in VN."}, "notes": ["The spectrum is that of independent particles, without local fields or spin–orbit coupling. The free electrons' damping isn't calculated, but taken as 0.1 eV. The transitions between bands are smeared by 0.1 eV, and their lifetimes, which would smooth peaks and dips, are left out.", "A reflectance is a flat surface's at normal incidence, and the colour is that of its mirror reflection in daylight. They and ε are means over polarisations. The film is free-standing and has that mean ε, and the sunlight is AM1.5G. The sphere is far smaller than the wavelength, and a value for a range is a mean over photon energy.", "The lowest plasmon is taken as the first energy at which ε₁ rises through zero with an ε₂ under 2, or under 5 if that zero is sharp. The strongest peak of energy loss can lie far higher. Over 8 eV ε₁ often grazes zero, so the plasmon can be many eV wide, and another zero could have counted. Its energy hasn't been tested against measurement."], "structure": {"cell": {"a": 4.493, "b": 5.397, "c": 8.482}, "sites": [["Nb", "4g", 0, 0.2624, 0], ["Rh", "4i", 0, 0, 0.3425], ["In", "4j", 0.5, 0, 0.1736]], "relaxed_in": "r²SCAN", "starting_structure": "a calculated one from the Alexandria database"}, "values": {"unscreened_plasma_energy_of_free_electrons_eV": 4.01, "least_unscreened_plasma_energy_over_polarisations_eV": 3.18, "polarisation_of_plasmon_and_onset": "along b", "lowest_plasmon_eV": 15.55, "interband_onset_eV": null, "reflectance_percent": {"450 nm": 57, "550 nm": 58, "633 nm": 59, "650 nm": 60}, "permittivity_at_633_nm": {"ε1": -1.8, "ε2": 26}, "interband_ε2": {"0.5 eV": 37, "0.75 eV": 34, "1 eV": 35, "1.25 eV": 48, "1.5 eV": 42, "2 eV": 25, "3 eV": 17, "5 eV": 11}, "plasmonic_quality_−ε1/ε2_at_633_nm": 0.07, "colour_CIELAB": {"L*": 81, "a*": 1, "b*": 1, "C*": 2}, "sunlight_absorbed_by_an_opaque_piece_percent": 40, "daylight_through_a_10_nm_film_percent": 18, "width_of_hyperbolic_range_eV": 0.0, "absorption_of_a_small_sphere_in_water_um2_per_um3": {"400 to 700 nm": 12, "700 to 1350 nm": 3.4}, "mean_interband_ε2_from_800_to_2500_nm": 40}, "ground_state": {"method": "r²SCAN", "program": "dft", "energy_above_hull_meV_per_atom": 58, "magnetic_order": "none"}, "notes_on_the_results": {"notes": ["The free electrons' plasma energy is 4.01 eV (3.4 along a, 5.1 along b and 3.2 along c). The plasmon is given for light polarised along b, where the crystal conducts best. That polarisation's ε₁ first rises through zero at 0.87 eV, but with an ε₂ of 32 that is too damped to count as a plasmon. The lowest zero that is sharp, or has little loss, is the plasmon at 15.55 eV.", "Up to 8 eV, the mean ε₂ of the transitions between bands has a local peak of 48 at 1.3 eV. For light polarised along b, the ε₂ of the transitions between bands is already over 1 at 0.3 eV, the lowest energy that is looked at, so no onset is given. A clear window, in which it stays under 1 just above the plasmon, is looked for only where the plasmon lies under 5 eV.", "At 633 nm, by axis, ε is 5.8 + 21i along a, −12 + 29i along b and 0.82 + 28i along c. Depending on the polarisation, it reflects 51% along a, 68% along b and 58% along c, a contrast of 17 points.", "The absorption of a small sphere of it in water has no strong, clear peak between 0.5 and 5 eV, but rises to 51 μm² per μm³ by 5 eV. The sphere's plasmon needs ε₁ near −3.5 and a small ε₂.", "From 1.43 eV to 2.92 eV, ε₁ is negative for one polarisation and positive for another, and that is the widest of several such stretches. But to count as hyperbolic it has to be larger in size than ε₂ in both, and no such range is 0.05 eV wide. Within that stretch it comes nearest at 2.04 eV, where ε is 6.6 + 21i along a, −9.7 + 28i along b and −0.18 + 27i along c."]}, "run_times": {"this_property": ["r²SCAN single point with independent-particle optics (6 atoms, 576 k-points, 288-point k-mesh for the optics, 95 bands, k·p interpolation between the k-points): 83 s on 4 vCPUs (Intel Xeon)."]}}